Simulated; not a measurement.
{"formula": "FrTl4Br5", "space_group": "Immm", "property": "spin–orbit splittings at the band edges", "method": {"name": "r²SCAN with spin–orbit coupling", "program": "dft", "known_error": "In our tests on 11 semiconductors with no atom heavier than tellurium, r²SCAN's split-off energies were typically 5% under the measured ones (in Carrier and Wei, arXiv:cond-mat/0403409), while its gaps are usually too narrow, and its spin splittings have had only one test against measurement (Sakano et al., arXiv:1205.3005)."}, "notes": ["The bands, and so the gap, were made self-consistent with spin–orbit coupling, with no atom moved.", "The crystal has an inversion, which with time reversal keeps every level twofold, so no band's spins are split.", "Coordinates of k are in the reciprocal axes of the conventional cell.", "The remaining notes are on the crystal's structure and ground state.", "Nearly all the compounds of Fr from which the hull is built are copies of like elements' compounds, so a missing competing phase is likelier than usual.", "Without spin–orbit coupling, the gap in r²SCAN+rVV10 of a halide of Tl or Pb is typically about 10% too narrow.", "With spin–orbit coupling a gap in r²SCAN+rVV10 is usually too narrow, so it needn't be nearer the real one than the gap without."], "values": {"r²SCAN_gap_without_the_coupling_eV": 2.89, "r²SCAN_gap_with_the_coupling_eV": 2.63, "valence_top_at": "zone-boundary point k = (0.5, 0.5, 0.5)", "conduction_bottom_at": "near k = (0, 0.45, 0.99)", "valence_spin_splitting_meV": 0, "valence_spin_splitting_coefficient_α_eV_Å": 0, "conduction_spin_splitting_meV": 0, "conduction_spin_splitting_coefficient_α_eV_Å": 0}, "structure": {"cell": {"a": 4.734, "b": 6.795, "c": 23.975}, "sites": [["Fr", "2a", 0, 0, 0], ["Tl", "4i", 0, 0, 0.2072], ["Tl", "4i", 0, 0, 0.3985], ["Br", "2d", 0.5, 0, 0.5], ["Br", "4j", 0.5, 0, 0.1144], ["Br", "4j", 0.5, 0, 0.3055]], "relaxed_in": "r²SCAN+rVV10", "starting_structure": "a guess, made by putting other elements into another crystal's structure, with its cell estimated from like compounds, by learned potentials and a fit to DFT's volumes"}, "ground_state": {"method": "r²SCAN+rVV10", "program": "dft", "energy_above_hull_meV_per_atom": 52, "magnetic_order": "none"}, "notes_on_the_results": {"notes": ["Without the coupling, neither edge is a threefold level that lies clear of the other bands, so no split-off energy is given."]}, "run_times": {"this_property": ["r²SCAN single point, 2 runs (10 atoms): 21 s (25 k-points) and 48 s (96 k-points) on 4 vCPUs (Intel Xeon).", "r²SCAN single point with band energies (10 atoms, 25 k-points, bands at 59 k-points): 13 s on 16 vCPUs (Intel Xeon).", "r²SCAN single point with band energies (10 atoms, 25 k-points, bands at 31 k-points): 40 s on 4 vCPUs (Intel Xeon).", "r²SCAN+SOC single point with band energies (10 atoms, 25 k-points, with a search for the band edges over many further k-points): 4.5 min on 16 vCPUs (Intel Xeon).", "Together these used 83 vCPU-minutes."]}}